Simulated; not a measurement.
{"formula": "La3Te4", "space_group": "I-43d", "property": "sound speeds, the Debye temperature, and rough estimates of the thermal conductivity", "method": {"name": "Christoffel's equation for sound, starting from the crystal as relaxed in revPBE+D3", "program": "dft", "run_in": "revPBE+D3", "by_quantity": ["Debye temperature, longitudinal speed of sound, transverse speed of sound: revPBE+D3, from the elastic constants"], "in_general": "The elastic constants, from strained cells in the ground state's own method, give the speeds and the Debye temperature. Cahill's model gives the conductivity of a glass, and Slack's formula a rough one for the crystal, with no scattering calculated and the anharmonicity guessed from Poisson's ratio. In our test on 51 measured crystals, with r²SCAN's elastic constants, Slack's was typically off by a factor of 2.6, either way. The ground state's own program gives the stresses. Our own scripts fit the elastic constants to them, and apply the published formulas."}, "structure": {"cell": {"a": 9.499}, "sites": [["La", "12a", 0.375, 0, 0.25], ["Te", "16c", 0.0767, 0.0767, 0.0767]], "relaxed_in": "revPBE+D3", "starting_structure": "a measured one from the Crystallography Open Database"}, "values": {"longitudinal_sound_speed_of_a_polycrystal_in_km/s": 3.71, "shear_sound_speed_of_a_polycrystal_in_km/s": 2.06, "Debye_mean_of_the_sound_speeds_in_km/s": 2.29, "highest_sound_speed_in_any_direction_in_km/s": 3.91, "lowest_sound_speed_in_any_direction_in_km/s": 1.9, "acoustic_impedance_of_a_polycrystal_in_MRayl": 26.6, "Debye_temperature_from_the_elastic_constants_in_K": 218, "least_lattice_thermal_conductivity_at_300_K_by_Cahill's_model_in_W/(m_K)": 0.43, "lattice_thermal_conductivity_at_300_K_by_Slack's_formula_in_W/(m_K)": null}, "notes_on_the_results": {"notes": ["Sound, from the elastic constants by the DFT code's revPBE+D3: in a polycrystal 3.71 km/s lengthwise and 2.06 in shear, from a bulk modulus of 58.1 GPa, a shear modulus of 30.5 GPa and a density of 7.19 g/cm³. Its acoustic impedance is 26.6 MRayl.", "The three waves' speeds in km/s are 3.91, 1.90 and 1.90 along a. Over all directions they range from 1.90 to 3.91.", "Debye temperature: 218 K, from a mean speed of 2.29 km/s, which is over the single crystal's directions and weights the slowest waves most.", "Cahill's model gives 0.43 W/(m K) at 300 K for the conductivity that its lattice would have as a glass, which is roughly the least that it could have.", "In revPBE+D3 it is a metal, whose electrons carry and scatter heat, so Slack's estimate is left out."]}, "run_times": {"this_calculation": ["revPBE+D3 relaxation in a fixed cell for the elastic constants, 2 runs (14 atoms, 9×9×9 k-mesh, 5 steps): 2.2 to 5.8 min each on 16 vCPUs."]}}